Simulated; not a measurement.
{"material": "amorphous SiO₂/largely crystalline HfO₂ with an oxide layer of Ta, at 3.6×10¹⁴ cations/cm²", "family": "thinner and thicker dipole layers between amorphous silica and largely crystalline hafnia", "design": {"dopant": "Ta", "codopant": null, "share": 50, "cations": 4}, "added_cations_1e14_per_cm2": {"Ta": 3.63}, "method": "Learned potentials made this structure. NEP89 quenched the two films, and PET-MAD relaxed them, and then, with every mass set to 25 u, melted the middle of the stack at 5000 K, held it at 3200 K for 4.5 ps, cooled it to 1400 K in 9 ps and then to 100 K, and relaxed it. r²SCAN at 500 eV (PAW, Γ point, dipole correction) then relaxed it for up to 12 steps, towards 0.12 eV/Å. Atoms tagged 0 stayed where the potentials put them, and those tagged 2 moved as one body. The undoped stacks' and crystalline oxides' values were calculated beforehand in the DFT code, with the same PAW files. A threshold shift is the vacuum step of a blank, which is the same stack with a layer of HfO₂, less this stack's. The blank's layer has as many cations as this one. What HSE06 adds to the blank is taken from a blank with eight. No cell was tested for whether bonds still join the silica to the hafnia.", "check_against_measurements": "At this dose the method failed its check. With La, Al and Y, mean shifts from the blank were 0.165 V off, where predicting no shift gives 0.166, though the three came out in the measured order. From the stack with no layer, which wasn't the check's zero, they were 0.05 V off. The measured values were interpolated or scaled from other doses, and the other elements and quantities are unchecked at this one. Measured with Ta alone, in other stacks: about +0.1 V from a cap of unknown dose (Sato et al., VLSI Symposium 2008).", "limits": "There is no silicon channel, gate metal or fixed charge, and the layer was put at the interface by hand. The potentials have no explicit long-range electrostatics. PET-MAD's energies favour large dipoles more than r²SCAN's do, so it probably exaggerates differences between layers. The slab's free faces can set its gap. The melt's height is fixed by an assumed volume for each oxide, which the added thickness mostly repeats.", "note": "This is one small glass. Its step scatters from glass to glass by 0.6 to 1.2 V, depending on the layer, so only the mean of many is a prediction. A state's shares are as the DFT code divides it among the atoms, and another division would give other shares.", "zero_of_the_shifts": "The blank only adds HfO₂ to HfO₂, which should shift nothing, yet its vacuum step lies 0.21 ± 0.05 V from that of the stack with no layer, for an unknown cause. So the zero of these shifts is unsure by about that much, and those from the blank were mostly more negative than the measured ones.", "threshold_shift_of_all_cells_V": {"mean": -0.264, "standard_error": 0.068, "cells": 128, "mean_from_the_stack_with_no_layer": -0.051}, "r2SCAN": {"vacuum_step_hafnia_less_silica_eV": -0.451, "slab_gap_eV": 3.951, "highest_filled_state_shares": {"Si": 0.0, "O": 0.95, "Hf": 0.04, "Ta": 0.0}, "lowest_empty_state_shares": {"Si": 0.01, "O": 0.36, "Hf": 0.15, "Ta": 0.47}, "threshold_shift_V": -1.413, "largest_force_left_eV_per_angstrom": 0.103, "dopants": {"Ta": {"effective_coordination_number": 4.89, "oxygen_bond_angstrom": 1.926, "share_of_its_oxygens_on_Si": 0.41, "share_of_its_oxygens_on_Hf": 0.68}}, "Si_O_Si_bridges": 42, "oxygens_on_one_Si": 12, "O_O_bonds": 0}, "structure_from_the_learned_potentials": {"cell_angstrom": [10.5, 10.5, 28.0], "elements": "Si O Si O O O O O O Si O O O O Si Si O Si O Si O O O O Si O Si Si O O Si O O Si Si Si O O O Si O Si O O O Si Si Si Si O O O O O O O O O O O Si Si O O Si O O Si O O O O Hf O O O O O O O O O O O Hf Hf Hf O Hf O O O O O Hf Hf O O Hf O Hf O O O Hf O O O O Hf Hf O O Hf O O O O Hf Hf O O Hf Hf O O Hf O O Hf O O O Hf Hf O O O Hf O Hf O Hf O O O O Ta Ta O O O Ta O O Ta O O", "tags": "11101010110010101110000110000110000010011010110111100110111000100001110011112122211211121222111221212222121122212221211121121112211112211221222211111111111111", "positions_angstrom": [[5.534, 0.13, 13.437], [0.026, 0.814, 10.411], [1.388, 8.386, 10.728], [9.895, 1.526, 6.168], [6.243, 3.266, 12.387], [2.95, 8.216, 5.446], [4.668, 9.908, 14.634], [3.954, 6.67, 8.871], [8.882, 3.622, 12.615], [0.241, 0.339, 11.976], [7.539, 0.433, 5.4], [5.524, 9.154, 5.371], [0.807, 4.47, 11.617], [8.316, 4.594, 7.812], [6.658, 9.178, 10.853], [4.426, 3.384, 8.694], [9.055, 7.791, 13.638], [7.199, 4.629, 8.949], [1.945, 2.488, 10.444], [0.412, 2.685, 6.711], [1.203, 8.597, 7.358], [1.874, 0.763, 8.336], [1.94, 2.366, 6.295], [7.127, 6.167, 9.471], [7.952, 6.513, 10.82], [10.326, 4.081, 6.146], [7.068, 9.426, 5.841], [8.041, 10.284, 8.441], [0.317, 2.795, 8.34], [5.386, 8.614, 10.034], [1.489, 8.177, 16.738], [9.375, 7.399, 7.392], [2.1, 6.208, 6.94], [9.219, 7.242, 5.774], [4.06, 9.236, 6.101], [2.875, 1.327, 7.146], [1.376, 1.217, 12.665], [3.12, 4.274, 8.366], [8.546, 5.795, 5.449], [7.561, 4.01, 11.841], [6.167, 9.662, 12.296], [1.636, 7.568, 6.168], [7.798, 8.068, 11.094], [5.764, 4.244, 8.341], [7.638, 3.722, 10.226], [4.844, 2.695, 11.855], [8.265, 1.59, 6.277], [4.12, 8.266, 9.126], [0.546, 5.754, 10.752], [4.69, 2.863, 10.243], [7.456, 10.272, 9.944], [0.289, 7.352, 5.241], [3.415, 0.221, 6.102], [9.488, 6.05, 10.589], [2.786, 8.701, 10.013], [9.588, 9.929, 8.105], [7.338, 5.633, 12.03], [4.705, 1.215, 12.537], [0.672, 8.63, 15.418], [7.849, 1.303, 7.856], [10.303, 8.498, 8.155], [2.657, 5.803, 8.415], [1.361, 5.855, 9.372], [7.112, 9.356, 7.473], [8.732, 4.411, 6.268], [4.313, 8.902, 7.652], [8.168, 8.371, 5.24], [1.018, 1.724, 9.394], [0.919, 9.335, 11.96], [0.155, 8.289, 9.704], [4.19, 2.051, 7.792], [7.878, 3.098, 5.775], [4.128, 0.006, 17.198], [9.013, 2.226, 14.825], [4.252, 3.242, 18.77], [5.579, 9.002, 17.674], [0.756, 4.327, 22.759], [2.762, 7.665, 13.794], [4.257, 4.328, 22.759], [0.757, 9.576, 22.76], [9.509, 1.918, 20.75], [4.085, 0.617, 19.068], [6.838, 6.715, 16.799], [7.757, 9.575, 22.759], [7.378, 10.076, 17.474], [7.603, 7.259, 14.854], [6.221, 7.324, 18.628], [4.258, 9.576, 22.759], [0.526, 7.596, 13.737], [6.008, 9.893, 20.94], [6.006, 1.92, 20.75], [9.508, 9.893, 20.939], [7.976, 8.598, 18.691], [6.031, 4.037, 17.142], [7.94, 4.944, 17.144], [2.507, 8.426, 22.33], [4.254, 7.136, 22.697], [8.021, 3.272, 18.44], [9.508, 3.176, 22.332], [1.07, 3.368, 14.037], [4.258, 5.761, 21.229], [7.76, 4.327, 22.76], [7.76, 7.134, 22.7], [4.259, 1.886, 22.706], [9.686, 7.512, 18.734], [2.507, 4.645, 20.941], [7.849, 9.255, 15.639], [5.805, 7.497, 14.102], [9.508, 4.64, 20.937], [6.008, 3.176, 22.333], [9.508, 8.425, 22.331], [0.67, 8.625, 18.058], [0.758, 7.134, 22.704], [4.259, 0.514, 21.234], [2.502, 7.172, 20.746], [2.688, 1.278, 16.933], [0.758, 1.885, 22.705], [1.696, 6.555, 16.795], [4.242, 4.917, 17.38], [9.71, 4.134, 14.371], [2.509, 1.923, 20.751], [0.758, 0.857, 19.103], [9.584, 1.852, 18.549], [2.508, 3.178, 22.334], [3.05, 8.778, 16.544], [0.551, 3.314, 18.623], [2.382, 2.244, 18.618], [6.009, 4.644, 20.941], [6.008, 7.169, 20.748], [6.123, 2.442, 18.615], [4.195, 6.253, 15.882], [7.765, 5.971, 19.074], [5.928, 1.074, 17.113], [7.759, 0.511, 21.232], [0.757, 5.763, 21.23], [0.536, 5.888, 19.128], [4.569, 6.124, 18.894], [7.758, 1.884, 22.702], [0.759, 0.513, 21.233], [7.729, 0.821, 19.105], [7.76, 5.76, 21.23], [9.511, 7.169, 20.748], [6.008, 8.426, 22.33], [2.509, 9.897, 20.942], [3.615, 3.525, 12.54], [9.499, 0.168, 13.025], [1.245, 6.994, 11.612], [0.704, 5.01, 17.46], [4.136, 7.861, 14.926], [6.852, 0.805, 14.151], [2.404, 4.085, 17.23], [9.015, 0.695, 16.817], [1.811, 3.053, 12.383], [9.833, 4.007, 16.52], [8.037, 5.258, 15.052], [8.613, 0.501, 14.713], [0.298, 5.818, 14.302], [9.556, 6.362, 17.137]]}, "structure_after_r2SCAN": {"cell_angstrom": [10.5, 10.5, 28.0], "elements": "Si O Si O O O O O O Si O O O O Si Si O Si O Si O O O O Si O Si Si O O Si O O Si Si Si O O O Si O Si O O O Si Si Si Si O O O O O O O O O O O Si Si O O Si O O Si O O O O Hf O O O O O O O O O O O Hf Hf Hf O Hf O O O O O Hf Hf O O Hf O Hf O O O Hf O O O O Hf Hf O O Hf O O O O Hf Hf O O Hf Hf O O Hf O O Hf O O O Hf Hf O O O Hf O Hf O Hf O O O O Ta Ta O O O Ta O O Ta O O", "tags": "11101010110010101110000110000110000010011010110111100110111000100001110011112122211211121222111221212222121122212221211121121112211112211221222211111111111111", "positions_angstrom": [[5.635, 0.322, 13.327], [0.122, 0.843, 10.408], [1.436, 8.416, 10.714], [9.895, 1.526, 6.168], [6.283, 3.392, 12.395], [2.95, 8.216, 5.446], [4.83, 10.158, 14.585], [3.954, 6.67, 8.871], [8.964, 3.794, 12.506], [0.457, 0.382, 11.947], [7.539, 0.433, 5.4], [5.524, 9.154, 5.371], [0.818, 4.583, 11.709], [8.316, 4.594, 7.812], [6.654, 9.217, 10.811], [4.426, 3.384, 8.694], [9.453, 7.579, 13.492], [7.191, 4.678, 8.933], [1.947, 2.629, 10.391], [0.412, 2.685, 6.711], [1.203, 8.597, 7.358], [1.874, 0.763, 8.336], [1.94, 2.366, 6.295], [7.148, 6.232, 9.421], [7.97, 6.59, 10.775], [10.326, 4.081, 6.146], [7.068, 9.426, 5.841], [8.041, 10.284, 8.441], [0.317, 2.795, 8.34], [5.433, 8.579, 9.985], [1.768, 8.453, 16.604], [9.375, 7.399, 7.392], [2.1, 6.208, 6.94], [9.219, 7.242, 5.774], [4.06, 9.236, 6.101], [2.875, 1.327, 7.146], [1.647, 1.245, 12.557], [3.12, 4.274, 8.366], [8.546, 5.795, 5.449], [7.59, 4.119, 11.812], [6.074, 9.798, 12.164], [1.636, 7.568, 6.168], [7.812, 8.138, 11.104], [5.764, 4.244, 8.341], [7.625, 3.785, 10.21], [4.881, 2.854, 11.853], [8.265, 1.59, 6.277], [4.141, 8.258, 9.114], [0.551, 5.799, 10.744], [4.7, 2.916, 10.244], [7.457, 10.315, 9.93], [0.289, 7.352, 5.241], [3.415, 0.221, 6.102], [9.501, 6.108, 10.549], [2.824, 8.721, 9.979], [9.588, 9.929, 8.105], [7.326, 5.731, 11.977], [4.716, 1.39, 12.527], [0.95, 8.758, 15.228], [7.849, 1.303, 7.856], [10.303, 8.498, 8.155], [2.657, 5.803, 8.415], [1.355, 5.847, 9.36], [7.112, 9.356, 7.473], [8.732, 4.411, 6.268], [4.313, 8.902, 7.652], [8.168, 8.371, 5.24], [1.054, 1.764, 9.382], [1.068, 9.378, 11.94], [0.189, 8.311, 9.702], [4.19, 2.051, 7.792], [7.878, 3.098, 5.775], [4.37, 0.318, 16.833], [8.927, 2.497, 14.691], [4.375, 3.598, 18.535], [5.782, 9.307, 17.392], [0.957, 4.676, 22.441], [3.032, 7.785, 13.563], [4.458, 4.677, 22.441], [0.958, 9.926, 22.442], [9.71, 2.267, 20.432], [4.406, 1.012, 18.726], [6.996, 6.978, 16.544], [7.958, 9.924, 22.441], [7.586, 10.372, 17.267], [7.853, 7.44, 14.701], [6.386, 7.647, 18.351], [4.46, 9.925, 22.442], [0.877, 7.428, 13.817], [6.209, 10.242, 20.622], [6.207, 2.269, 20.432], [9.71, 10.242, 20.621], [8.155, 8.881, 18.436], [6.15, 4.31, 16.887], [8.046, 5.173, 16.983], [2.708, 8.775, 22.012], [4.455, 7.485, 22.379], [8.088, 3.571, 18.307], [9.709, 3.525, 22.014], [1.08, 3.315, 13.973], [4.459, 6.11, 20.911], [7.961, 4.676, 22.442], [7.961, 7.484, 22.382], [4.46, 2.235, 22.389], [9.859, 7.775, 18.413], [2.708, 4.994, 20.623], [8.128, 9.457, 15.411], [6.073, 7.796, 13.924], [9.709, 4.989, 20.619], [6.209, 3.525, 22.015], [9.709, 8.774, 22.013], [0.855, 8.94, 17.837], [0.959, 7.483, 22.386], [4.46, 0.863, 20.916], [2.703, 7.521, 20.428], [2.901, 1.554, 16.616], [0.959, 2.234, 22.388], [2.061, 6.863, 16.742], [4.36, 5.193, 17.16], [9.779, 4.248, 14.289], [2.71, 2.272, 20.434], [0.923, 1.234, 18.768], [9.771, 2.293, 18.22], [2.709, 3.527, 22.016], [3.299, 9.045, 16.334], [0.798, 3.687, 18.352], [2.557, 2.546, 18.292], [6.21, 4.993, 20.624], [6.21, 7.518, 20.43], [6.204, 2.694, 18.332], [4.441, 6.475, 15.617], [7.965, 6.296, 18.784], [6.165, 1.366, 16.76], [7.96, 0.86, 20.914], [0.958, 6.112, 20.912], [0.675, 6.178, 18.769], [4.742, 6.453, 18.616], [7.959, 2.234, 22.384], [0.96, 0.862, 20.915], [7.916, 1.13, 18.803], [7.961, 6.109, 20.912], [9.712, 7.518, 20.43], [6.209, 8.775, 22.012], [2.71, 10.246, 20.625], [3.662, 3.722, 12.509], [9.708, 0.325, 12.974], [1.31, 7.017, 11.585], [0.874, 5.301, 17.072], [4.379, 8.076, 14.731], [7.011, 0.941, 13.905], [2.561, 4.328, 16.839], [9.238, 0.934, 16.573], [1.891, 3.125, 12.345], [9.856, 4.098, 16.456], [8.177, 5.422, 14.875], [8.755, 0.718, 14.569], [0.69, 5.746, 14.792], [9.696, 6.644, 16.783]]}, "run_times": ["melt and quench of 2 cells with the learned potential PET-MAD, 64 runs (158 atoms): 1,997 to 5,531 s each on 4 vCPUs (AMD EPYC, Intel Xeon).", "r²SCAN relaxation, 128 runs (158 atoms): 118 to 1,079 s each on 16 vCPUs (AMD EPYC, Intel Xeon).", "HSE06 single point, 4 runs (158 atoms): 459 to 984 s each on 16 vCPUs (AMD EPYC, Intel Xeon)."]}